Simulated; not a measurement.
{"series": "Knocking atoms off fluorinated α-Al₂O₃(1-102), with 8.2 terminal F and 8.2 bridging F per nm², along the normal", "what_changes": "the kicked atoms", "about": "These values are gathered from the members' own records, and the series may have further members that aren't given here. A pair of members is compared in the methods that have both. The methods disagree on it if two put it in opposite orders, each by more than any stated margin, and it's otherwise too close to tell if one is within that margin. Signs are counted likewise. A percentage is null where the mean size is within the margin. Agreement between methods doesn't show that they're right.", "quantities": [{"quantity": "the least kick that takes it off, in eV", "methods_and_checks": ["Molecular dynamics in r²SCAN in VASP, on few k-points, with each threshold found to within 3%. Where surfaces are compared, each has one site, chosen for its few bonds to the host, and beside a foreign atom if any is. It needn't be the easiest site. A group's atoms all get the same velocity, and the threshold for a recoil of just one of them could be quite different. A sample was searched again in other functionals. Three thresholds in r²SCAN were checked against electron-beam damage. A threshold's largest part is the energy to free an atom, which was checked by 24 elements' cohesive energies, without zero-point or spin–orbit terms. In r²SCAN those are a mean of 0.36 eV (6%) off, and the differences between elements 0.51 eV (25%), of which 94% have the right sign. The three thresholds meet the marks that were set beforehand, and those differences miss theirs, of 20%. Neither check has a surface of this sort, so it's unchecked."], "members": [{"member": "AlF from atom 120, with 7 bonds to Al and O", "note": "AlF₃ leaves.", "r²SCAN": 20.6}, {"member": "AlF from atom 140, with 5 bonds to F and O", "note": "Its own record lists doubts.", "r²SCAN": 15.2}, {"member": "AlF₃ from atom 140, with 7 bonds to Al and O", "note": "Its own record lists doubts.", "r²SCAN": 9.58}, {"member": "F from atom 160, with 1 bond to Al", "r²SCAN": 8.31}, {"member": "O from atom 130, with 4 bonds to Al", "note": "It probably has to squeeze past another atom. Its own record lists doubts.", "r²SCAN": 20.2}]}, {"quantity": "the frozen removal energy, in eV", "methods_and_checks": ["In VASP, on few k-points. The energy to take the kicked atoms far away with every atom frozen, theirs and the slab's, as single points on the r²SCAN structure. The slab and the free atoms are each neutral, and each the lowest that a few starting spins led to. The other methods start from r²SCAN's electronic states, and only rVV10 has long-range dispersion. Nothing relaxes, so it's more than a desorption energy. It can't be measured."], "members": [{"member": "AlF from atom 120, with 7 bonds to Al and O", "r²SCAN": 14.9, "r²SCAN+rVV10": 15.21, "PBEsol": 14.0, "RPBE": 12.11, "HSE06": 14.97}, {"member": "AlF from atom 140, with 5 bonds to F and O", "note": "Its own record lists doubts.", "r²SCAN": 11.06, "r²SCAN+rVV10": 11.31, "PBEsol": 10.37, "RPBE": 9.05, "HSE06": 11.24}, {"member": "AlF₃ from atom 140, with 7 bonds to Al and O", "note": "Its own record lists doubts.", "r²SCAN": 11.35, "r²SCAN+rVV10": 11.79, "PBEsol": 10.5, "RPBE": 8.68, "HSE06": 10.85}, {"member": "F from atom 160, with 1 bond to Al", "r²SCAN": 7.0, "r²SCAN+rVV10": 7.05, "PBEsol": 7.15, "RPBE": 6.6, "HSE06": 6.76}, {"member": "O from atom 130, with 4 bonds to Al", "note": "Its own record lists doubts.", "r²SCAN": 10.47, "r²SCAN+rVV10": 10.58, "PBEsol": 10.47, "RPBE": 9.41, "HSE06": 10.01}], "agreement": {"margin": 0.1, "all methods": {"on_each_member's_sign": {"agree": 5, "disagree": 0}, "on_each_pair's_order": {"agree": 7, "disagree": 3}}, "r²SCAN+rVV10 against r²SCAN": {"on_each_member's_sign": {"agree": 5, "disagree": 0}, "on_each_pair's_order": {"agree": 10, "disagree": 0}, "mean_difference": 0.232, "mean_absolute_difference_as_percent_of_the_mean_size": 2.1, "mean_absolute_difference_in_changes_between_members_as_percent_of_their_mean_size": 5.9}, "PBEsol against r²SCAN": {"on_each_member's_sign": {"agree": 5, "disagree": 0}, "on_each_pair's_order": {"agree": 8, "disagree": 0, "too_close_to_tell": 2}, "mean_difference": -0.458, "mean_absolute_difference_as_percent_of_the_mean_size": 4.7, "mean_absolute_difference_in_changes_between_members_as_percent_of_their_mean_size": 17.7}, "RPBE against r²SCAN": {"on_each_member's_sign": {"agree": 5, "disagree": 0}, "on_each_pair's_order": {"agree": 7, "disagree": 3}, "mean_difference": -1.79, "mean_absolute_difference_as_percent_of_the_mean_size": 16.3, "mean_absolute_difference_in_changes_between_members_as_percent_of_their_mean_size": 38.3}, "HSE06 against r²SCAN": {"on_each_member's_sign": {"agree": 5, "disagree": 0}, "on_each_pair's_order": {"agree": 9, "disagree": 1}, "mean_difference": -0.19, "mean_absolute_difference_as_percent_of_the_mean_size": 2.6, "mean_absolute_difference_in_changes_between_members_as_percent_of_their_mean_size": 11.3}}}]}